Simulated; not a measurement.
{"formula": "Tl2PuSnSe4", "space_group": "P2/m", "property": "electric field gradients and quadrupole couplings", "method": {"name": "r²SCAN+rVV10", "program": "dft", "known_error": "In our tests on 74 crystals, none a known magnet or with a U, 83 quadrupole couplings lay typically 10% from the measured ones, but small ones can be far off, and in four salts with nearly degenerate d orbitals Fe's Mössbauer splittings were mostly 1.6 to 3 times too large."}, "notes": ["The gradients are for atoms at rest. Vzz is the tensor's principal value of largest size. A site's number counts its element's sites in the structure's order.", "Spin–orbit coupling is left out, which can move the gradients at and beside Tl, Pu and Sn. In our tests it moved some heavy elements' by next to nothing, and Bi's in Bi₂Se₃ by over half.", "We haven't compared a gradient at Tl1 and Tl2 with measurement, so the known error doesn't cover it.", "The gradients are those of the magnetic state, whose order, uneven filling of the orbitals or slight distortion can give a site a gradient or an asymmetry that the structure's symmetry forbids. Where it makes a site's atoms differ, the largest is given.", "The remaining notes are on the crystal's structure and ground state.", "A partly filled 5f shell has several states in r²SCAN, and a calculation can end in one that is up to 0.1 eV per atom above the lowest, with another gap and another ranking of the magnetic orders.", "r²SCAN puts the filled 5f levels of plutonium too high and the empty ones too low, which can close a gap.", "r²SCAN+rVV10 can give a metal moments that are too large, or that the real one lacks, and can choose the wrong order."], "caution": "Some of these results are doubtful; see the notes after them.", "structure": {"cell": {"a": 7.412, "b": 4.183, "c": 7.856, "beta": 107.67}, "sites": [["Tl", "1a", 0, 0, 0], ["Tl", "1e", 0.5, 0.5, 0], ["Pu", "1f", 0, 0.5, 0.5], ["Sn", "1g", 0.5, 0, 0.5], ["Se", "2m", 0.2307, 0, 0.7073], ["Se", "2n", 0.2525, 0.5, 0.2892]], "relaxed_in": "r²SCAN+rVV10", "starting_structure": "a calculated one from the Alexandria database"}, "values": {"sites": {"Tl1": {"Vzz_1e21_V_per_m2": -6.46, "asymmetry": 0.36}, "Tl2": {"Vzz_1e21_V_per_m2": -4.61, "asymmetry": 0.53}, "Pu": {"Vzz_1e21_V_per_m2": null}, "Sn": {"Vzz_1e21_V_per_m2": 1.74, "asymmetry": 0.28}, "Se1": {"Vzz_1e21_V_per_m2": 8.47, "asymmetry": 0.96, "Vzz_axis": "towards a neighbouring Sn"}, "Se2": {"Vzz_1e21_V_per_m2": -11.9, "asymmetry": 0.3, "Vzz_axis": "towards a neighbouring Pu"}}}, "ground_state": {"method": "r²SCAN+rVV10", "program": "dft", "energy_above_hull_meV_per_atom": 28, "magnetic_order": "antiferromagnetic"}, "notes_on_the_results": {"notes": ["In 10²¹ V/m², Vzz comes out as +11.6 (asymmetry 0.60) at Pu. That isn't given as a value, since the f shell may be partly filled, and this calculation can't be relied on for which of its orbitals are filled.", "By Löwdin's projections, Se1's p orbital along the axis of Vzz holds 1.44 electrons, and the two across it 1.52 each on average; Se2's p orbital along the axis of Vzz holds 1.57 electrons, and the two across it 1.45 each on average. These counts move charge from anions to cations, so they compare only between sites with like neighbours, and to about 0.03 electron. In our tests an imbalance of under 0.2 electron followed the gradient poorly.", "At Tl1, Tl2 and Sn, a coarser mesh of k-points may change the gradient by up to a quarter, or by 0.04 × 10²¹ V/m² where it is small.", "Where the asymmetry is near 1, Vzz's sign and axis say little.", "The remaining notes are on the crystal's structure and ground state.", "The ground state's moments on plutonium are the spins alone, without the orbital moments that spin–orbit coupling brings. The real moments on plutonium, and their order, may be quite different, or they may vanish."]}, "run_times": {"this_property": ["r²SCAN+rVV10 single point with electric field gradients (16 atoms, 448 k-points, spin-polarised): 10 min on 32 vCPUs (Intel Xeon).", "r²SCAN+rVV10 single point with electric field gradients (16 atoms, 196 k-points, spin-polarised): 3.5 min on 16 vCPUs (Intel Xeon).", "r²SCAN+rVV10 single point (16 atoms, 196 k-points, spin-polarised): 3.7 min on 16 vCPUs (Intel Xeon).", "Together these used 7.5 vCPU-hours."]}}